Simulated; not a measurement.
{"series": "Ions by the loss of H from GeHEtₙ, in the gas", "what_changes": "the number of Et ligands, n", "about": "These values are gathered from the members' own records, and the series may have further members that aren't given here. A pair of members is compared in the methods that have both. The methods disagree on it if two put it in opposite orders, each by more than any stated margin, and it's otherwise too close to tell if one is within that margin. Signs are counted likewise. A percentage is null where the mean size is within the margin. Agreement between methods doesn't show that they're right.", "quantities": [{"quantity": "the threshold at 0 K of dissociative attachment, with the electron on what is lost, in eV", "methods_and_checks": ["A threshold is the least energy that an electron has to bring for the parts at rest, with no barrier or resonance calculated, and a negative one means that the step gives out energy. Single points in PySCF, in a triple-zeta basis with diffuse functions (quadruple zeta for CCSD(T)), on ωB97X-D3(BJ) structures, with a shared spin–orbit shift and, unless the value is vertical, zero-point energy. A member may never have been made. Each ion has the lowest form that any start reached. Other isomers weren't searched for, and may lie lower. Thresholds of attachment aren't checked against measurements."], "members": [{"member": "e⁻ + GeH → Ge + H⁻", "note": "One determinant may give only part of the spin–orbit lowering of the free Ge, so thresholds that produce it may be too high.", "ωB97M-V": 2.04, "PBE0-D3(BJ)": 2.15, "r²SCAN-D4": 2.13, "B2GP-PLYP-D3(BJ)": 2.23, "CCSD(T)": 2.07}, {"member": "e⁻ + GeHEt → GeEt + H⁻", "ωB97M-V": 2.14, "PBE0-D3(BJ)": 2.21, "r²SCAN-D4": 2.16, "B2GP-PLYP-D3(BJ)": 2.32, "CCSD(T)": 2.21}, {"member": "e⁻ + GeHEt2 → GeEt2 + H⁻", "ωB97M-V": 1.5, "PBE0-D3(BJ)": 1.75, "r²SCAN-D4": 1.78, "B2GP-PLYP-D3(BJ)": 1.77, "CCSD(T)": 1.61}, {"member": "e⁻ + GeHEt3 → GeEt3 + H⁻", "ωB97M-V": 2.84, "PBE0-D3(BJ)": 2.89, "r²SCAN-D4": 2.81, "B2GP-PLYP-D3(BJ)": 3.04, "CCSD(T)": 2.93}], "agreement": {"margin": 0.05, "all methods": {"on_each_member's_sign": {"agree": 4, "disagree": 0}, "on_each_pair's_order": {"agree": 5, "disagree": 0, "too_close_to_tell": 1}}, "PBE0-D3(BJ) against ωB97M-V": {"on_each_member's_sign": {"agree": 4, "disagree": 0}, "on_each_pair's_order": {"agree": 6, "disagree": 0}, "mean_difference": 0.12, "mean_absolute_difference_as_percent_of_the_mean_size": 5.6, "mean_absolute_difference_in_changes_between_members_as_percent_of_their_mean_size": 15.5}, "r²SCAN-D4 against ωB97M-V": {"on_each_member's_sign": {"agree": 4, "disagree": 0}, "on_each_pair's_order": {"agree": 5, "disagree": 0, "too_close_to_tell": 1}, "mean_difference": 0.09, "mean_absolute_difference_as_percent_of_the_mean_size": 4.9, "mean_absolute_difference_in_changes_between_members_as_percent_of_their_mean_size": 24.3}, "B2GP-PLYP-D3(BJ) against ωB97M-V": {"on_each_member's_sign": {"agree": 4, "disagree": 0}, "on_each_pair's_order": {"agree": 6, "disagree": 0}, "mean_difference": 0.21, "mean_absolute_difference_as_percent_of_the_mean_size": 9.9, "mean_absolute_difference_in_changes_between_members_as_percent_of_their_mean_size": 6.8}, "CCSD(T) against ωB97M-V": {"on_each_member's_sign": {"agree": 4, "disagree": 0}, "on_each_pair's_order": {"agree": 6, "disagree": 0}, "mean_difference": 0.075, "mean_absolute_difference_as_percent_of_the_mean_size": 3.5, "mean_absolute_difference_in_changes_between_members_as_percent_of_their_mean_size": 6.3}}}, {"quantity": "the threshold at 0 K of dissociative ionisation, in eV", "methods_and_checks": ["A threshold is the least energy that an electron has to bring for the parts at rest, with no barrier or resonance calculated, and a negative one means that the step gives out energy. Single points in PySCF, in a triple-zeta basis with diffuse functions (quadruple zeta for CCSD(T)), on ωB97X-D3(BJ) structures, with a shared spin–orbit shift and, unless the value is vertical, zero-point energy. A member may never have been made. Each ion has the lowest form that any start reached. Other isomers weren't searched for, and may lie lower. The check that follows covers only the members that are marked as within it. On 16 measured thresholds of dissociative ionisation (of halomethanes, three hydrides and three carbonyls), ωB97M-V is off by a mean of 0.25 eV (2.1%), which passes the limit of 3% that was set beforehand, as do its trends."], "members": [{"member": "e⁻ + GeH → Ge⁺ + H + 2 e⁻", "ωB97M-V": 10.46, "PBE0-D3(BJ)": 10.56, "r²SCAN-D4": 10.76, "B2GP-PLYP-D3(BJ)": 10.45, "CCSD(T)": 10.59}, {"member": "e⁻ + GeHEt → GeEt⁺ + H + 2 e⁻", "ωB97M-V": 9.64, "PBE0-D3(BJ)": 9.62, "r²SCAN-D4": 9.73, "B2GP-PLYP-D3(BJ)": 9.65, "CCSD(T)": 9.8}, {"member": "e⁻ + GeHEt2 → GeEt2⁺ + H + 2 e⁻", "ωB97M-V": 9.83, "PBE0-D3(BJ)": 9.76, "r²SCAN-D4": 9.87, "B2GP-PLYP-D3(BJ)": 9.81, "CCSD(T)": 10.02}, {"member": "e⁻ + GeHEt3 → GeEt3⁺ + H + 2 e⁻", "ωB97M-V": 9.62, "PBE0-D3(BJ)": 9.5, "r²SCAN-D4": 9.61, "B2GP-PLYP-D3(BJ)": 9.58, "CCSD(T)": 9.77}], "agreement": {"margin": 0.05, "all methods": {"on_each_member's_sign": {"agree": 4, "disagree": 0}, "on_each_pair's_order": {"agree": 5, "disagree": 0, "too_close_to_tell": 1}}, "PBE0-D3(BJ) against ωB97M-V": {"on_each_member's_sign": {"agree": 4, "disagree": 0}, "on_each_pair's_order": {"agree": 5, "disagree": 0, "too_close_to_tell": 1}, "mean_difference": -0.0275, "mean_absolute_difference_as_percent_of_the_mean_size": 0.8, "mean_absolute_difference_in_changes_between_members_as_percent_of_their_mean_size": 26.2}, "r²SCAN-D4 against ωB97M-V": {"on_each_member's_sign": {"agree": 4, "disagree": 0}, "on_each_pair's_order": {"agree": 5, "disagree": 0, "too_close_to_tell": 1}, "mean_difference": 0.105, "mean_absolute_difference_as_percent_of_the_mean_size": 1.1, "mean_absolute_difference_in_changes_between_members_as_percent_of_their_mean_size": 36.2}, "B2GP-PLYP-D3(BJ) against ωB97M-V": {"on_each_member's_sign": {"agree": 4, "disagree": 0}, "on_each_pair's_order": {"agree": 5, "disagree": 0, "too_close_to_tell": 1}, "mean_difference": -0.015, "mean_absolute_difference_as_percent_of_the_mean_size": 0.2, "mean_absolute_difference_in_changes_between_members_as_percent_of_their_mean_size": 5.9}, "CCSD(T) against ωB97M-V": {"on_each_member's_sign": {"agree": 4, "disagree": 0}, "on_each_pair's_order": {"agree": 5, "disagree": 0, "too_close_to_tell": 1}, "mean_difference": 0.157, "mean_absolute_difference_as_percent_of_the_mean_size": 1.6, "mean_absolute_difference_in_changes_between_members_as_percent_of_their_mean_size": 7.0}}}, {"quantity": "the threshold at 0 K of dissociative attachment, with the electron on what remains, in eV", "methods_and_checks": ["A threshold is the least energy that an electron has to bring for the parts at rest, with no barrier or resonance calculated, and a negative one means that the step gives out energy. Single points in PySCF, in a triple-zeta basis with diffuse functions (quadruple zeta for CCSD(T)), on ωB97X-D3(BJ) structures, with a shared spin–orbit shift and, unless the value is vertical, zero-point energy. A member may never have been made. Each ion has the lowest form that any start reached. Other isomers weren't searched for, and may lie lower. Thresholds of attachment aren't checked against measurements."], "members": [{"member": "e⁻ + GeH → Ge⁻ + H", "ωB97M-V": 1.65, "PBE0-D3(BJ)": 1.42, "r²SCAN-D4": 1.37, "B2GP-PLYP-D3(BJ)": 1.58, "CCSD(T)": 1.52}, {"member": "e⁻ + GeHEt → GeEt⁻ + H", "ωB97M-V": 2.14, "PBE0-D3(BJ)": 1.89, "r²SCAN-D4": 1.81, "B2GP-PLYP-D3(BJ)": 2.03, "CCSD(T)": 2.04}, {"member": "e⁻ + GeHEt2 → GeEt2⁻ + H", "ωB97M-V": 1.69, "PBE0-D3(BJ)": 1.66, "r²SCAN-D4": 1.66, "B2GP-PLYP-D3(BJ)": 1.69, "CCSD(T)": 1.68}, {"member": "e⁻ + GeHEt3 → GeEt3⁻ + H", "ωB97M-V": 2.29, "PBE0-D3(BJ)": 2.29, "r²SCAN-D4": 2.25, "B2GP-PLYP-D3(BJ)": 2.3, "CCSD(T)": 2.3}], "agreement": {"margin": 0.05, "all methods": {"on_each_member's_sign": {"agree": 4, "disagree": 0}, "on_each_pair's_order": {"agree": 5, "disagree": 0, "too_close_to_tell": 1}}, "PBE0-D3(BJ) against ωB97M-V": {"on_each_member's_sign": {"agree": 4, "disagree": 0}, "on_each_pair's_order": {"agree": 5, "disagree": 0, "too_close_to_tell": 1}, "mean_difference": -0.128, "mean_absolute_difference_as_percent_of_the_mean_size": 6.6, "mean_absolute_difference_in_changes_between_members_as_percent_of_their_mean_size": 40.1}, "r²SCAN-D4 against ωB97M-V": {"on_each_member's_sign": {"agree": 4, "disagree": 0}, "on_each_pair's_order": {"agree": 5, "disagree": 0, "too_close_to_tell": 1}, "mean_difference": -0.17, "mean_absolute_difference_as_percent_of_the_mean_size": 8.8, "mean_absolute_difference_in_changes_between_members_as_percent_of_their_mean_size": 48.1}, "B2GP-PLYP-D3(BJ) against ωB97M-V": {"on_each_member's_sign": {"agree": 4, "disagree": 0}, "on_each_pair's_order": {"agree": 5, "disagree": 0, "too_close_to_tell": 1}, "mean_difference": -0.0425, "mean_absolute_difference_as_percent_of_the_mean_size": 2.4, "mean_absolute_difference_in_changes_between_members_as_percent_of_their_mean_size": 18.1}, "CCSD(T) against ωB97M-V": {"on_each_member's_sign": {"agree": 4, "disagree": 0}, "on_each_pair's_order": {"agree": 5, "disagree": 0, "too_close_to_tell": 1}, "mean_difference": -0.0575, "mean_absolute_difference_as_percent_of_the_mean_size": 3.2, "mean_absolute_difference_in_changes_between_members_as_percent_of_their_mean_size": 21.5}}}]}